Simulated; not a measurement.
{"formula": "Cs2GeSe3", "space_group": "C2/m", "property": "refractive index and optical absorption", "method": {"name": "r²SCAN+rVV10 by independent particles, moved to HSE06's gap, without excitons, local fields, phonons or spin–orbit coupling", "program": "dft", "known_error": "In our tests on 54 crystals with direct gaps over 1.2 eV, it missed the refractive index measured below the gap by 3% on average, while Abbe numbers were about a quarter too high, and absorption near the edge was often only half the measured."}, "notes": ["The onsets share the error of HSE06's gap. In our tests on 150 semiconductors to which it gave 1 to 4 eV, HSE06 missed the measured gap by 0.3 eV on average, and was up to about 1 eV too narrow in ionic ones.", "Coordinates of k are in the reciprocal axes of the conventional cell.", "The remaining notes are on the crystal's structure and ground state.", "The gap in r²SCAN+rVV10 is typically 20 to 30% too narrow, by our tests."], "caution": "The crystal's structure or ground state is in some doubt; see the notes after the results.", "values": {"refractive_index_at_long_wavelengths": 2.08, "electronic_permittivity": 4.33, "refractive_index_at_589_nm": 2.19, "refractive_index_at_589_nm_by_polarisation": {"along b": 2.08, "at 14° from a": 2.22, "at 47° from c": 2.26}, "birefringence_at_long_wavelengths": 0.142, "birefringence_at_589_nm": 0.176, "abbe_number": 12, "onset_of_direct_absorption_at_1_per_μm_eV": 2.95, "onset_above_band_gap_eV": 0.28, "onset_of_direct_absorption_at_10_per_μm_eV": 3.45, "direct_absorption_at_589_nm_per_μm": 0, "efficiency_of_an_ideal_solar_cell_0.5_μm_thick_by_direct_absorption_percent": 5.1}, "structure": {"cell": {"a": 14.068, "b": 7.383, "c": 10.244, "beta": 123.53}, "sites": [["Cs", "4i", 0.0847, 0, 0.3615], ["Cs", "4i", 0.2991, 0, 0.1782], ["Ge", "4i", 0.3844, 0, 0.8168], ["Se", "4g", 0, 0.2582, 0], ["Se", "4i", 0.2053, 0, 0.7722], ["Se", "4i", 0.3941, 0, 0.6001]], "relaxed_in": "r²SCAN+rVV10", "starting_structure": "a calculated one from the Materials Project"}, "ground_state": {"method": "r²SCAN+rVV10", "program": "dft", "energy_above_hull_meV_per_atom": 0, "magnetic_order": "none"}, "notes_on_the_results": {"notes": ["Every transition is moved up by 0.63 eV, which makes the least direct gap 2.79 eV, as in HSE06. The band gap in HSE06 is 2.67 eV, and without phonons nothing is absorbed between the two.", "The transition across r²SCAN+rVV10's least direct gap, at the zone-boundary point k = (1, 0, −0.5), is forbidden or nearly so: its Kane energy 2|p|²/m is under 0.01 eV. The first transition at that point whose mean Kane energy is 1 eV or more lies 2.30 eV higher.", "Some polarisation reaches 1 per μm at 2.89 eV, and at 2.97 eV all of them do, a spread of 0.08 eV. The first polarisation lies at 9° from c and the last at 11° from a, 58° apart.", "Up to 10 eV, the mean ε₂, smoothed, has peaks of 3.0 at 4.5 eV, 8.8 at 6.5 eV and 6.1 at 7.7 eV.", "Sunlight (AM1.5G) offers 4.3 mA/cm² above the band gap of 2.67 eV, of which a film 500 nm thick on a mirror, with no reflection at its front, absorbs 2.3 by direct transitions. With only the radiative loss of a perfect absorber with that gap, a film's efficiency would be 5.1%.", "The remaining notes are on the crystal's structure and ground state.", "Learned potentials relaxed some other structures of this formula and put them higher, and DFT didn't calculate them, so one may still be lower."]}, "run_times": {"this_property": ["HSE06 single point with band energies (12 atoms, 3×3×3 k-mesh, bands at 6 k-points): 25 s on 16 vCPUs (AMD EPYC).", "r²SCAN+rVV10 single point with independent-particle optics, 2 runs (12 atoms, 45 k-points): 49 s (1 k-point for the optics, 26 empty bands) and 15 min (75 empty bands) on 4 vCPUs (AMD EPYC).", "Together these used 69 vCPU-minutes."]}}